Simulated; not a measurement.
{"formula": "MnGa2Br8", "space_group": "C2/m", "property": "band gap", "method": {"name": "HSE06, without phonons or spin–orbit coupling", "program": "dft", "known_error": "We have no test on such magnets, and in our tests on 44 magnetic insulators of 3d metals HSE06 missed the measured gap by 0.7 eV on average."}, "notes": ["Whether the gap is direct is judged in the zone of the magnetic cell, which is twice as large as the crystal's primitive cell and folds its bands.", "Excitations within a partly filled d shell can absorb light far below this gap.", "The remaining notes are on the crystal's structure and ground state.", "r²SCAN+U+rVV10 can choose the wrong magnetic order, or give one to a crystal that really has none."], "values": {"band_gap_eV": 3.97, "gap_type": "direct", "least_direct_gap_eV": 3.97, "sizes_of_the_largest_moments_within_atomic_spheres_μB": {"Mn": 4.56}}, "structure": {"cell": {"a": 13.346, "b": 8.036, "c": 6.313, "beta": 92.99}, "sites": [["Mn", "2a", 0, 0, 0], ["Ga", "4i", 0.1782, 0, 0.6227], ["Br", "4i", 0.1747, 0, 0.2501], ["Br", "4i", 0.3428, 0, 0.7417], ["Br", "8j", 0.086, 0.2266, 0.7558]], "relaxed_in": "r²SCAN+U+rVV10 (U = 1.7 eV on Mn)", "starting_structure": "a calculated one, made by putting other elements into a structure from the Materials Project or the Crystallography Open Database and relaxing it with the learned potential PET-OMat"}, "ground_state": {"method": "r²SCAN+U+rVV10", "program": "dft", "energy_above_hull_meV_per_atom": 0, "band_gap_eV": 3.22, "magnetic_order": "antiferromagnetic"}, "run_times": {"this_property": ["HSE06 single point with band energies (22 atoms, 12 k-points, bands at 5 k-points, spin-polarised): 58 s on 32 vCPUs (Intel Xeon)."]}}